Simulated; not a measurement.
{"formula": "MgIn4Sn5", "space_group": "P4/mmm", "property": "optical response and colour of a metal", "method": {"name": "r²SCAN", "program": "dft", "known_error": "In our tests on 21 metals, its reflectance near 633 nm missed the measured one by 4 percentage points in the median, but by 19 to 28 in copper, TiN and AuAl₂, and in an earlier test by 38 in VN."}, "notes": ["The spectrum is that of independent particles, without local fields or spin–orbit coupling. The free electrons' damping isn't calculated, but taken as 0.1 eV. The transitions between bands are smeared by 0.1 eV, and their lifetimes, which would smooth peaks and dips, are left out.", "A reflectance is a flat surface's at normal incidence, and the colour is that of its mirror reflection in daylight. They and ε are means over polarisations. The film is free-standing and has that mean ε, and the sunlight is AM1.5G. The sphere is far smaller than the wavelength, and a value for a range is a mean over photon energy.", "The lowest plasmon is taken as the first energy at which ε₁ rises through zero with an ε₂ under 2, or under 5 if that zero is sharp. The strongest peak of energy loss can lie far higher. Over 8 eV ε₁ often grazes zero, so the plasmon can be many eV wide, and another zero could have counted. Its energy hasn't been tested against measurement.", "The remaining notes are on the crystal's structure and ground state.", "r²SCAN puts grey tin, the reference for Sn, about 0.1 eV per atom too far below white tin, the metal (against the real difference in Mehl et al., arXiv:2010.07168). So a metal's formation energy can be about 0.1 eV too high for each Sn atom, as our fit to measured intermetallics also finds, with a wide scatter. That changes its energy above the hull only where elemental Sn is a competing phase."], "structure": {"cell": {"a": 4.048, "c": 16.014}, "sites": [["Mg", "1a", 0, 0, 0], ["In", "2g", 0, 0, 0.1949], ["In", "2g", 0, 0, 0.3974], ["Sn", "1d", 0.5, 0.5, 0.5], ["Sn", "2h", 0.5, 0.5, 0.0956], ["Sn", "2h", 0.5, 0.5, 0.2952]], "relaxed_in": "r²SCAN", "starting_structure": "a calculated one from the Alexandria database"}, "values": {"unscreened_plasma_energy_of_free_electrons_eV": 8.91, "least_unscreened_plasma_energy_over_polarisations_eV": 8.59, "polarisation_of_plasmon_and_onset": "none, as they are those of the mean ε", "lowest_plasmon_eV": 12.38, "interband_onset_eV": null, "reflectance_percent": {"450 nm": 87, "550 nm": 85, "633 nm": 86, "650 nm": 86}, "permittivity_at_633_nm": {"ε1": -39, "ε2": 21}, "interband_ε2": {"0.5 eV": 126, "0.75 eV": 53, "1 eV": 48, "1.25 eV": 45, "1.5 eV": 32, "2 eV": 19, "3 eV": 5.9, "5 eV": 1.9}, "plasmonic_quality_−ε1/ε2_at_633_nm": 1.9, "colour_CIELAB": {"L*": 94, "a*": 1, "b*": -1, "C*": 1}, "sunlight_absorbed_by_an_opaque_piece_percent": 13, "daylight_through_a_10_nm_film_percent": 13, "width_of_hyperbolic_range_eV": 0.0, "absorption_of_a_small_sphere_in_water_um2_per_um3": {"400 to 700 nm": 4.7, "700 to 1350 nm": 1.4}, "mean_interband_ε2_from_800_to_2500_nm": 54}, "ground_state": {"method": "r²SCAN", "program": "dft", "energy_above_hull_meV_per_atom": 135, "magnetic_order": "none"}, "notes_on_the_results": {"notes": ["The free electrons' plasma energy is 8.91 eV (8.6 across c and 9.5 along c). With the transitions between bands, the lowest plasmon lies at 12.38 eV, where the mean ε₁ rises through zero and ε₂, with the free electrons' part, is 0.13.", "The mean ε₂ of the transitions between bands is already over 1 at 0.3 eV, the lowest energy that is looked at, so no onset is given. A clear window, in which it stays under 1 just above the plasmon, is looked for only where the plasmon lies under 5 eV.", "At 633 nm, depending on the polarisation, it reflects 83% across c and 92% along c, a contrast of 9 points.", "The absorption of a small sphere of it in water has no strong, clear peak between 0.5 and 5 eV, but rises to 83 μm² per μm³ by 5 eV. The sphere's plasmon needs ε₁ near −3.5 and a small ε₂."]}, "run_times": {"this_property": ["r²SCAN single point with independent-particle optics (10 atoms, 256 k-points, 128-point k-mesh for the optics, 144 bands, k·p interpolation between the k-points): 2.0 min on 4 vCPUs (AMD EPYC)."]}}